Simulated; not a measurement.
{"formula": "NaPu4Br10", "space_group": "I4/m", "property": "band gap", "method": {"name": "HSE06, without phonons or spin–orbit coupling", "program": "dft"}, "notes": ["HSE06 exaggerates a metal's splitting of the spins, and can make a half-metal of one that really has no such gap, or no moments.", "The calculation keeps the crystal's symmetry, so it could miss a gap that needs orbitals or charges to order, or atoms to pair.", "The remaining notes are on the crystal's structure and ground state.", "A partly filled 5f shell has several states in r²SCAN, and a calculation can end in one that is up to 0.1 eV per atom above the lowest, with another gap and another ranking of the magnetic orders. In our tests, r²SCAN's volumes for metals with moments on plutonium ran from 6% too small to 10% too large. In our tests, r²SCAN put plutonium's dihalides, Pu₂Cl₅ and Pu₂Br₅ 50 to 150 meV per atom below mixtures of the metal and the trihalide. That is doubtful, since a study of the phase diagram of Pu and PuCl₃ found no lower chloride (Los Alamos report LADC-5728).", "The ground state's moments on plutonium are the spins alone, without the orbital moments that spin–orbit coupling brings. The real moments on plutonium, and their order, may be quite different, and in many such metals they vanish.", "Without a U, r²SCAN+rVV10 can turn an insulating oxide or halide with moments into a metal.", "r²SCAN+rVV10 can give a metal moments that are too large, or that the real one lacks, and can choose the wrong order."], "caution": "Some of these results are doubtful; see the notes after them.", "structure": {"cell": {"a": 11.366, "c": 7.195}, "sites": [["Na", "2a", 0, 0, 0], ["Pu", "8h", 0.2032, 0.3981, 0], ["Br", "4d", 0, 0.5, 0.25], ["Br", "16i", 0.0995, 0.202, 0.2509]], "relaxed_in": "r²SCAN+rVV10", "starting_structure": "a calculated one from the Alexandria database"}, "values": {"band_gap_eV": 0.0, "gap_of_one_spin_eV": 5.4}, "ground_state": {"method": "r²SCAN+rVV10", "program": "dft", "energy_above_hull_meV_per_atom": 4, "band_gap_eV": 0.0, "band_gap_with_spin_orbit_eV": 0.0, "magnetic_order": "ferromagnetic"}, "notes_on_the_results": {"notes": ["It is a half-metal in HSE06: the minority spin has a gap of 5.40 eV, with the Fermi level about 3.5 eV above the gap's lower edge.", "HSE06's state is the lower of two that were found with the d or f orbitals filled differently, by 2 meV per atom.", "In r²SCAN+rVV10 it is a half-metal too.", "The remaining notes are on the crystal's structure and ground state.", "The ground state's Fermi level lies less than 0.1 eV below a gap of about 0.4 eV, with 1 hole between them for every 15 atoms. DFT can miss strong correlation in the 5f bands of plutonium, so the real states at the Fermi level may be quite different."], "on_the_method": {"known_error": "In our tests HSE06 and r²SCAN disagreed on which magnets are half-metals, as on Co₂MnSi and Co₂FeSi, and we have no test of one spin's gap against measurement."}}, "run_times": {"this_property": ["HSE06 single point with band energies (15 atoms, 45 k-points, bands at 8 k-points, spin-polarised): 25 min on 16 vCPUs (Intel Xeon).", "HSE06 single point with band energies (15 atoms, 45 k-points, bands at 8 k-points, spin-polarised): 5.3 h on 32 vCPUs (Intel Xeon).", "PBEsol+U single point, 3 runs (15 atoms, 2×2×2 k-mesh, spin-polarised): 23 to 40 s each on 4 vCPUs (Intel Xeon), summing to 1.7 min.", "PBEsol+U search for the lowest filling of the orbitals (15 atoms, 2×2×2 k-mesh, spin-polarised, light settings): 9.2 min on 4 vCPUs (Intel Xeon).", "Together these used 177 vCPU-hours."]}}